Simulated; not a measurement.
{"formula": "La3Ti3O8Se2", "space_group": "P2_1/m", "property": "relaxed structure and formation energy", "method": {"name": "r²SCAN+U (U = 1.4 eV on Ti)", "program": "dft", "known_error": "On oxides and halides with a U in our tests, it missed measured formation enthalpies by 0.03 eV per atom and volumes by 1% on average. Its competing phases and elements may have used any of our builds. Put on one zero, their energies agreed within 0.13 meV per atom in nine of ten, but about one magnetic run in fifty ended in another state."}, "notes": ["A learned potential took the relaxation's first steps, and DFT finished it. No distortion of lower symmetry was looked for, except any that an order of spins or orbitals brings, so the crystal may be unstable against one.", "The hull is built from a list of measured and predicted phases of these elements, in the same method. Most of those were relaxed by a learned potential and then loosely by DFT, which in a few left the potential's cell as it was.", "The energies of the metals with a U, and of O₂, F₂ and Cl₂, each have a shift that is fitted to measured formation enthalpies.", "A label such as La1 counts that element's sites, in the structure's order.", "Our list of phases has no other structure of this formula, so none was compared.", "Its gap is called direct or indirect in the zone of the magnetic cell, which is twice as large as the crystal's primitive cell and folds its bands.", "In our tests on six oxides and oxyhalides of Ti or V with one d electron, the gap in r²SCAN with a U was 0.1 to 0.7 eV too narrow in three, but about 0.8 too wide in the three whose measured gaps are only 0.1 to 0.2 eV.", "r²SCAN+U can choose the wrong magnetic order, or give one to a crystal that really has none.", "A U can give moments to a compound with one d electron that really has none, as it does the metal SrVO₃, and VO₂, whose ions really pair."], "caution": "Some of these results are doubtful; see the notes after them.", "values": {"formation_energy_eV_per_atom": -3.307, "energy_above_hull_meV_per_atom": 0, "band_gap_eV": 1.02, "gap_is_direct": false, "least_direct_gap_eV": 1.03, "density_g_per_cm3": 5.5, "volume_Å3_per_atom": 15.97, "magnetic_order": "antiferromagnetic", "kind_of_order_is_decided_in_this_method": true, "net_moment_μB_per_formula_unit": 0.0, "dimensions_of_bonding": 3, "is_polar": false, "nearest_neighbours_Å": {"Ti–O": 1.78, "La–O": 2.36, "Ti–Se": 3.03, "La–Se": 3.06}, "neighbours": {"La1": "3 O (2 at 2.36 and 1 at 2.48 Å) and 4 Se (2 at 3.06, 1 at 3.11 and 1 at 3.15 Å) [1 more O at 3.32 Å]", "La2": "7 O at 2.52 to 2.67 Å and 2 Se at 3.09 Å", "La3": "4 O (2 at 2.46, 1 at 2.47 and 1 at 2.48 Å) and 4 Se (2 at 3.12 and 2 at 3.15 Å)", "Ti1": "6 O at 2.00 to 2.09 Å [TiO₆ octahedron, angles 78 to 102°]", "Ti2": "5 O at 1.81 to 2.03 Å, 1 Ti at 2.91 Å and 1 Se at 3.03 Å [TiO₅Se octahedron, uneven bonds, angles 78 to 114°]", "Ti3": "5 O at 1.78 to 2.02 Å", "O1": "3 Ti (2 at 2.02 and 1 at 2.08 Å) and 1 La at 2.67 Å", "O2": "2 Ti at 1.81 and 2.00 Å (100° apart) and 1 La at 2.48 Å", "O3": "2 Ti at 2.03 Å (156° apart) and 2 La at 2.48 and 2.63 Å", "O4 and O8": "1 Ti at 1.85 to 1.92 Å and 3 La at 2.46 to 2.56 Å", "O5": "4 Ti (1 at 1.98, 2 at 2.06 and 1 at 2.09 Å)", "O6": "2 Ti at 1.97 and 2.00 Å (94° apart) and 2 La at 2.60 Å", "O7": "1 Ti at 1.78 Å and 2 La at 2.36 Å", "Se1": "5 La (2 at 3.06, 1 at 3.11 and 2 at 3.12 Å)", "Se2": "1 Ti at 3.03 Å and 5 La (2 at 3.09 and 3 at 3.15 Å)"}, "shortest_distances_of_other_pairs_Å": {"La–Ti": 3.37, "La–La": 3.9}, "lowest_mixture_of_other_formulas": [{"formula": "LaTi2O5", "space_group": "Pba2", "share_of_atoms": 0.5, "formation_energy_eV_per_atom": -3.51, "structure_is_by_analogy": true}, {"formula": "La2Se3", "space_group": "Pnma", "share_of_atoms": 0.208, "formation_energy_eV_per_atom": -2.348, "structure_is_by_analogy": true}, {"formula": "La2Ti4O11", "space_group": "C2/c", "share_of_atoms": 0.177, "formation_energy_eV_per_atom": -3.538, "structure_is_by_analogy": true}, {"formula": "La2Ti2O7", "space_group": "P2_1", "share_of_atoms": 0.115, "formation_energy_eV_per_atom": -3.661, "structure_is_from": "the Materials Project"}], "energy_above_that_mixture_meV_per_atom": -16}, "structure": {"cell": {"a": 9.955, "b": 3.976, "c": 13.831, "beta": 110.99}, "sites": [["La", "2e", 0.1142, 0.25, 0.1648], ["La", "2e", 0.1819, 0.25, 0.591], ["La", "2e", 0.3293, 0.25, 0.917], ["Ti", "2e", 0.4526, 0.25, 0.4056], ["Ti", "2e", 0.5488, 0.25, 0.2305], ["Ti", "2e", 0.7818, 0.25, 0.5992], ["O", "2e", 0.2524, 0.25, 0.422], ["O", "2e", 0.3795, 0.25, 0.2512], ["O", "2e", 0.4063, 0.25, 0.7652], ["O", "2e", 0.5276, 0.25, 0.087], ["O", "2e", 0.5705, 0.25, 0.5646], ["O", "2e", 0.64, 0.25, 0.383], ["O", "2e", 0.8565, 0.25, 0.7374], ["O", "2e", 0.9108, 0.25, 0.5311], ["Se", "2e", 0.8211, 0.25, 0.9806], ["Se", "2e", 0.8633, 0.25, 0.2528]], "relaxed_in": "r²SCAN+U (U = 1.4 eV on Ti)", "before_relaxation": {"source": "a guess, made by putting other elements into another crystal's structure, and relaxing or resizing it with learned potentials", "space_group": "P2_1/m", "cell": {"a": 9.936, "b": 3.959, "c": 13.701, "beta": 110.62}, "sites": [["La", "2e", 0.1144, 0.25, 0.1654], ["La", "2e", 0.1819, 0.25, 0.5911], ["La", "2e", 0.3293, 0.25, 0.9171], ["Ti", "2e", 0.4598, 0.25, 0.4132], ["Ti", "2e", 0.5444, 0.25, 0.2309], ["Ti", "2e", 0.7816, 0.25, 0.5974], ["O", "2e", 0.2601, 0.25, 0.427], ["O", "2e", 0.3782, 0.25, 0.2569], ["O", "2e", 0.4068, 0.25, 0.7612], ["O", "2e", 0.5237, 0.25, 0.0885], ["O", "2e", 0.5664, 0.25, 0.5721], ["O", "2e", 0.6377, 0.25, 0.3913], ["O", "2e", 0.86, 0.25, 0.7346], ["O", "2e", 0.9121, 0.25, 0.5307], ["Se", "2e", 0.8195, 0.25, 0.9789], ["Se", "2e", 0.8595, 0.25, 0.2526]]}}, "notes_on_the_results": {"notes": ["Through its 3 O and 4 Se, La1 shares edges with 7 La, and corners with 4 La and 5 Ti. Through its 7 O and 2 Se, La2 shares faces with 3 La and 2 Ti, edges with 2 La and 2 Ti, and corners with 4 La and 4 Ti. Through its 4 O and 4 Se, La3 shares faces with 3 La and 2 Ti, edges with 5 La, and corners with 4 La and 1 Ti. Through its 6 O, Ti1 shares edges with 5 Ti, and corners with 4 La and 3 Ti (Ti–O–Ti 114 to 150°). Through its 5 O and 1 Se, Ti2 shares faces with 4 La, an edge with 1 Ti, and corners with 3 La and 2 Ti (Ti–O–Ti 156°). Through its 5 O, Ti3 shares edges with 2 La and 2 Ti, and corners with 3 La and 3 Ti (Ti–O–Ti 114 to 159°).", "The formation energy is relative to double hcp La, Ti's fitted energy, O₂'s fitted energy and trigonal Se.", "The relaxed crystal is itself among the listed phases, one built by analogy with a form of Nd₃Ti₃O₈Se₂.", "Occupations of the d shells' natural orbitals, out of 1 for each spin, with U = 1.4 eV on Ti: Ti1, majority 0.91, 0.25, 0.20, 0.12, 0.11 and minority 0.23, 0.20, 0.11, 0.10, 0.08; Ti2, majority 0.30, 0.28, 0.21, 0.18, 0.16 and minority 0.30, 0.28, 0.18 × 2, 0.15; Ti3, 0.28, 0.27, 0.23, 0.19, 0.15 in both spins.", "The electrons with a U may settle in several states, and this is the lowest that a search found in this cell."]}, "run_times": {"relaxation_and_ground_state": ["The learned potential PET-MAD, first guess at the structure, which DFT may not use (32 atoms): 14 s on 4 vCPUs (AMD EPYC).", "r²SCAN+U single point, 21 runs (spin-polarised): from 18 s (32 atoms, 42 k-points, light settings) to 3.2 min (64 atoms, 48 k-points) on 16 vCPUs, summing to 19 min.", "r²SCAN+U single point (32 atoms, 24 k-points, light settings): 25 s on 4 vCPUs (Intel Xeon).", "r²SCAN+U search for the lowest filling of the orbitals (32 atoms, 8 k-points, spin-polarised, light settings): 13 min on 4 vCPUs (Intel Xeon).", "r²SCAN+U search for the lowest filling of the orbitals (64 atoms, 4 k-points, spin-polarised, light settings): 1.7 min on 16 vCPUs (Intel Xeon).", "r²SCAN+U relaxation, 2 runs (spin-polarised): 61 s (32 atoms, 48 k-points, 9 steps) and 1.9 min (64 atoms, 12 k-points, 5 steps) on 16 vCPUs.", "r²SCAN+U single point with band energies, 2 runs (64 atoms, 48 k-points, spin-polarised): 2.0 min (bands at 30 k-points) and 8.9 min (bands at 83 k-points) on 16 vCPUs.", "Together these used 10 vCPU-hours."]}}